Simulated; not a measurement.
{"formula": "Na3Hg2F8", "space_group": "C2/m", "property": "band gap", "method": {"name": "HSE06, without phonons or spin–orbit coupling", "program": "dft", "known_error": "In our tests HSE06 and r²SCAN disagreed on which magnets are half-metals, as on Co₂MnSi and Co₂FeSi, and we have no test of one spin's gap against measurement."}, "notes": ["HSE06 exaggerates a metal's splitting of the spins, and can make a half-metal of one that really has no such gap, or no moments.", "The calculation keeps the crystal's symmetry, so it could miss a gap that needs orbitals or charges to order, or atoms to pair.", "The remaining notes are on the crystal's structure and ground state.", "Without a U, r²SCAN can turn an insulating oxide or halide with moments into a metal.", "r²SCAN can give a metal moments that are too large, or that the real one lacks, and can choose the wrong order."], "caution": "The crystal's structure or ground state is in some doubt; see the notes after the results.", "structure": {"cell": {"a": 9.714, "b": 7.101, "c": 5.413, "beta": 94.02}, "sites": [["Na", "2a", 0, 0, 0], ["Na", "4h", 0, 0.2426, 0.5], ["Hg", "4i", 0.3072, 0, 0.9383], ["F", "4i", 0.1283, 0, 0.6791], ["F", "4i", 0.4525, 0, 0.2542], ["F", "8j", 0.1511, 0.2064, 0.1716]], "relaxed_in": "r²SCAN", "starting_structure": "a calculated one from the Alexandria database"}, "values": {"band_gap_eV": 0.0, "gap_of_one_spin_eV": 4.78, "sizes_of_the_largest_moments_within_atomic_spheres_μB": {"Hg": 0.16, "F": 0.1}}, "ground_state": {"method": "r²SCAN", "program": "dft", "energy_above_hull_meV_per_atom": 50, "band_gap_eV": 0.0, "band_gap_with_spin_orbit_eV": 0.0, "magnetic_order": "ferromagnetic", "kind_of_order_is_decided_in_this_method": false}, "notes_on_the_results": {"notes": ["It is a half-metal in HSE06: the majority spin has a gap of 4.78 eV, with the Fermi level about 0.9 eV above the gap's lower edge.", "In r²SCAN it is a half-metal too.", "The remaining notes are on the crystal's structure and ground state.", "The magnetic order is undecided, since the lowest states are too close to rank with confidence."]}, "run_times": {"this_property": ["HSE06 single point with band energies (13 atoms, 80 k-points, bands at 12 k-points, spin-polarised): 77 s on 16 vCPUs (Intel Xeon)."]}}